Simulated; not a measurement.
{"formula": "Cs2MnZr3O8", "space_group": "R3m", "property": "Bader charges", "method": {"name": "r²SCAN+U (U = 1.7 eV on Mn), with Bader's analysis of the density", "program": "our DFT code", "known_error": "In our tests on over 100 crystals, our DFT code's and VASP's mean charges of an element differed by 0.01 e in the median, and by about 0.3 e at most, in perchlorates, where our DFT code's match a calculation with all the electrons."}, "notes": ["A Bader charge is not an oxidation state: in a salt it's usually smaller, and in an alloy it also counts how the atoms share the space.", "Our own script averages the atoms' charges, and gives any maximum of the density on a bond between two like atoms of a non-metal or metalloid to those atoms.", "The remaining notes are on the crystal's structure and ground state.", "In our tests on oxides of divalent Mn or Ni, the gap in r²SCAN with a U was mostly too narrow, by up to 1.8 eV.", "r²SCAN+U can choose the wrong magnetic order, or give one to a crystal that really has none."], "structure": {"cell": {"a": 6.497, "c": 21.546}, "sites": [["Cs", "3a", 0, 0, 0], ["Cs", "3a", 0, 0, 0.3542], ["Mn", "3a", 0, 0, 0.5185], ["Zr", "9b", 0.1665, 0.8335, 0.8351], ["O", "3a", 0, 0, 0.2177], ["O", "3a", 0, 0, 0.7867], ["O", "9b", 0.1586, 0.8414, 0.1219], ["O", "9b", 0.1779, 0.8221, 0.5521]], "relaxed_in": "r²SCAN+U (U = 1.7 eV on Mn)", "starting_structure": "a calculated one from the Alexandria database"}, "values": {"mean_charges_e": {"Cs": 0.87, "Mn": 1.5, "Zr": 2.62, "O": -1.39}, "mean_basin_volumes_Å3": {"Cs": 35.9, "Mn": 11.2, "Zr": 10.4, "O": 16.6}}, "ground_state": {"method": "r²SCAN+U", "program": "our DFT code", "energy_above_hull_meV_per_atom": 42, "magnetic_order": "antiferromagnetic"}, "notes_on_the_results": {"notes": ["The basins leave out 6% of the cell, where the density is under 0.001 electrons per bohr³."]}, "run_times": {"this_property": ["Our DFT code, r²SCAN+U single point with Bader charges (28 atoms, 100 k-points, spin-polarised): 1.9 min on 16 vCPUs (Intel Xeon)."]}}